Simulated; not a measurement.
{"fragment": "SiH3", "formula": "SiH3", "face": "CsCl-type RuSi(110)", "about": "Part of a network of reactions for the thermal atomic layer deposition of RuSi on itself. The slab was cut from the crystal at rev-vdW-DF2's lattice (a = 2.931 Å), and is 6.3 Å thick, with its lowest 50% of atoms held and Ru and Si outermost. In rev-vdW-DF2 it had the lowest surface energy of 8 endings of 5 low-index faces that aren't polar, each in its smallest cell, at chemical potentials midway between those of the film's equilibria with its two neighbouring solids. In rev-vdW-DF2's tests of this slab with Cl, CO and an adatom, a finer k-mesh than the energies' moved an energy of adsorption by up to 0.03 eV (1.5%), a wider cell (where the site was the same) by 0.02 eV (1.1%), and more held layers by 0.04 eV (2.2%), where the percentages are of those energies' mean size. The film is taken to be this form of the crystal, though it may grow in another, or be amorphous.", "method": "Plane-wave PAW DFT. rev-vdW-DF2 made the structures and vibrations, from starts that learned potentials proposed, and r²SCAN+rVV10, optB88-vdW and RPBE are single points on those structures. optB88-vdW is close kin to rev-vdW-DF2, so their agreement shows little, and RPBE has no dispersion, so it binds large fragments too weakly. A star marks what is adsorbed. Each fragment is alone in its cell on a clean face, where a film that grows is crowded and rough. Energies are electronic, with no zero-point energy unless they say so. The slab is Ru32Si32, with its lowest 32 atoms held, in a cell of 0.97 nm² by 22.5 Å, with a dipole correction. Its k-mesh is 2×2 shifted for structures and 3×3 for energies, which are extrapolated from a Gaussian smearing of 0.2 eV. Each energy had a search for lower electronic states. rev-vdW-DF2's also tested for a magnet, and the other methods have spin only where it found one. Free molecules and solids were relaxed in rev-vdW-DF2 too, in cells and meshes of their own, and each method has one cutoff for them and the slab. Atoms count as bonded within 1.22 times the sum of their covalent radii plus 0.1 Å, and hollows of different stacking aren't told apart. Wavenumbers are with the slab held still, so by the reduced mass the stretch of a bond to one of its atoms is too low, by up to about half where that atom is much the lighter.", "search": "The learned potential PET-MAD relaxed 32 starts, which were made by docking it at random sites. It then tried 16 changes to the lowest. Another learned potential relaxed 96 more starts. DFT relaxed 2 of the proposed structures.", "known_errors": ["Against 9 binding energies of H, O and small molecules on Ru, Rh and Ir, derived from measurements, the mean absolute error was 0.33 eV (29% of the mean size) in rev-vdW-DF2, 0.49 (43%) in r²SCAN+rVV10, 0.33 (29%) in optB88-vdW and 0.29 (25%) in RPBE. In rev-vdW-DF2, all of them were too strong. RPBE's error is mostly that of NH₃ and two alkanes, which it binds too weakly or not at all. In rev-vdW-DF2, 7 differences between them of over 0.2 eV (0.61 on average) were 25% off, and 100% had the right sign. So rev-vdW-DF2 missed our pass mark (0.2 eV and 25%, with differences under 50% off and 85% right in sign). Trends between faces are barely tested. No measured case had a halogen, a precursor or a large ligand, or was on Mo or a compound.", "A random 75 early fragments were searched again, about three times as hard and from another seed. In rev-vdW-DF2 that found a state over 0.1 eV lower (3% of a mean formation energy) in 6 of them, by at most 0.8 eV. The larger ones among them had had about 50 to 65 starts on PET-MAD, where later ones have 112."], "formation_energy_eV": {"reaction": "SiH4(g) → SiH3* + 0.5 H2(g)", "rev-vdW-DF2": -1.34, "r²SCAN+rVV10": -1.46, "optB88-vdW": -1.2, "RPBE": -0.82, "range": "0.64 eV, 53% of their mean size (0.26 eV without RPBE)", "signs": "agree"}, "in_rev-vdW-DF2": {"bonded": "Si to 2 Ru; H to 1 Ru", "bonds_to_the_slab_Å": {"Si1–Ru(s)": [2.41, 2.59], "H2–Ru(s)": [1.74]}, "own_bonds_Å": {"Si1–H2": 1.72, "Si1–H3": 1.5, "Si1–H4": 1.5}, "bader_charge_e": 0.11, "bader_charges_e": {"Si1": 1.84, "H2": -0.45, "H3": -0.64, "H4": -0.64}, "work_function_eV": {"clean": 5.14, "with_it": 5.08}, "d_band_centre_of_the_bonded_atoms_when_clean_eV": -1.33, "largest_move_of_a_slab_atom_Å": 0.15, "wavenumbers_cm-1": "101 167 301 373 500 604 645 940 1115 1537 2102 2110", "poses_and_their_eV_above_it_on_the_structures_mesh": [["Si to 2 Ru; H to 1 Ru", 0.0], ["Si to 2 Ru and 1 Si; H to 1 Ru (×2)", 0.31]], "structure_Å": "Si1 0.00 0.00 1.99; H2 -0.98 -1.39 1.74; H3 -0.98 0.70 2.89; H4 0.99 -0.69 2.89; Ru(s) 0.71 1.00 -0.08; Ru(s) -0.95 -1.35 0.00"}, "run_times": ["a search for a fragment's poses with the learned potential PET-MAD (68 atoms): 108 s on 16 vCPUs (AMD EPYC).", "relaxations with a learned potential, and not DFT (68 atoms): 9 s on one shared H100.", "rev-vdW-DF2 relaxation of a slab, 3 runs (64 to 68 atoms): 22 to 52 s each on 16 vCPUs (AMD EPYC).", "rev-vdW-DF2 single point on a slab, with a search for lower electronic states, 3 runs (64 to 68 atoms): 13 to 219 s each on 16 vCPUs (AMD EPYC).", "r²SCAN+rVV10 single point on a slab, with a search for lower electronic states, 2 runs (64 to 68 atoms): 57 to 110 s each on 16 vCPUs (AMD EPYC).", "optB88-vdW single point on a slab, with a search for lower electronic states, 2 runs (64 to 68 atoms): 25 to 42 s each on 16 vCPUs (AMD EPYC).", "RPBE single point on a slab, with a search for lower electronic states, 2 runs (64 to 68 atoms): 15 to 28 s each on 16 vCPUs (AMD EPYC).", "rev-vdW-DF2 force constants of an adsorbate by finite differences in the DFT code (68 atoms): 264 s on 16 vCPUs (AMD EPYC)."]}